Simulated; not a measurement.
{"material": "amorphous SiO₂/largely crystalline HfO₂ with an oxide layer of 75% Ba and 25% Lu", "family": "dipole layers between amorphous silica and largely crystalline hafnia", "design": {"dopant": "Ba", "codopant": "Lu", "share": 25}, "added_cations_1e14_per_cm2": {"Ba": 5.44, "Lu": 1.81}, "method": "Learned potentials made this structure. NEP89 quenched the two films, and PET-MAD relaxed them, and then, with every mass set to 25 u, melted the middle of the stack at 5000 K, held it at 3200 K for 4.5 ps, cooled it to 1400 K in 9 ps and then to 100 K, and relaxed it. r²SCAN at 500 eV (PAW, Γ point, dipole correction) then relaxed it for up to 12 steps, towards 0.12 eV/Å. Atoms tagged 0 stayed where the potentials put them, and those tagged 2 moved as one body. The undoped stacks' and crystalline oxides' values were calculated beforehand in the DFT code, with the same PAW files. A threshold shift is the vacuum step of a blank, which is the same stack with a layer of HfO₂, less this stack's.", "check_against_measurements": "This method missed its check: for six elements, differences between mean shifts were 0.32 V off, where 0.25 was allowed and predicting no change gives 0.44. That supports a large change's direction, and not its size. The other quantities are unchecked. No measured shift was compared for Ba. No measured shift was compared for Lu.", "limits": "There is no silicon channel, gate metal or fixed charge, and the layer was put at the interface by hand. The potentials have no explicit long-range electrostatics. PET-MAD's energies favour large dipoles more than r²SCAN's do, so it probably exaggerates differences between layers. The slab's free faces can set its gap. The melt's height is fixed by an assumed volume for each oxide, which the added thickness mostly repeats.", "note": "This is one small glass. Its step scatters from glass to glass by 0.6 to 1.2 V, depending on the layer, so only the mean of many is a prediction. A state's shares are as the DFT code divides it among the atoms, and another division would give other shares.", "zero_of_the_shifts": "The blank only adds HfO₂ to HfO₂, which should shift nothing, yet its vacuum step lies 0.26 ± 0.05 V from that of the stack with no layer, for an unknown cause. So the zero of these shifts is unsure by about that much, and those from the blank were mostly more negative than the measured ones.", "threshold_shift_of_all_cells_V": {"mean": -1.091, "standard_error": 0.083, "cells": 128, "mean_from_the_stack_with_no_layer": -0.827}, "r2SCAN": {"vacuum_step_hafnia_less_silica_eV": -1.383, "slab_gap_eV": 3.999, "highest_filled_state_shares": {"Si": 0.05, "O": 0.93, "Hf": 0.0, "Ba": 0.03, "Lu": 0.0}, "lowest_empty_state_shares": {"Si": 0.03, "O": 0.55, "Hf": 0.13, "Ba": 0.28, "Lu": 0.01}, "threshold_shift_V": -0.144, "largest_force_left_eV_per_angstrom": 0.867, "dopants": {"Ba": {"effective_coordination_number": 4.78, "oxygen_bond_angstrom": 2.655, "share_of_its_oxygens_on_Si": 0.58, "share_of_its_oxygens_on_Hf": 0.38}, "Lu": {"effective_coordination_number": 4.75, "oxygen_bond_angstrom": 2.172, "share_of_its_oxygens_on_Si": 0.4, "share_of_its_oxygens_on_Hf": 0.6}}, "Si_O_Si_bridges": 43, "oxygens_on_one_Si": 10, "O_O_bonds": 0}, "structure_from_the_learned_potentials": {"cell_angstrom": [10.5, 10.5, 30.0], "elements": "Si Si O O Si O Si O Si Si O O O O O O Si O O Si O O Si O O O O O Si O O O O Si O O Si Si O O Si O Si Si O O Si Si O O O O O O Si O O O O O O O Si O O Si O Si Si O O Si O O O Hf Hf O Hf Hf O Hf Hf O O O O O O Hf O O O O O O O O O Hf Hf O O O Hf Hf O O O Hf O O O O Hf O Hf O O Hf Hf O Hf Hf Hf Hf O O O O O Hf O Hf O O O O O Hf O O O Hf O O Ba Ba O O Ba O O Ba Ba Lu O Lu O Ba O", "tags": "10101111000111100010000110110000000110011110001110101001110001100001000111221222111212212211122122212112111212222121112212112121112222112121112211111111111111111", "positions_angstrom": [[2.904, 4.279, 13.769], [3.743, 7.962, 6.376], [7.376, 8.213, 12.346], [6.683, 7.696, 8.271], [8.66, 7.183, 12.273], [1.242, 7.788, 9.762], [8.267, 0.793, 13.79], [2.751, 5.663, 9.496], [7.82, 4.75, 7.429], [2.595, 2.684, 7.706], [5.491, 1.182, 6.542], [8.251, 2.167, 14.59], [6.228, 9.48, 10.254], [5.562, 2.761, 12.668], [9.294, 0.834, 12.54], [7.615, 5.301, 8.948], [2.109, 6.927, 8.686], [10.08, 1.79, 8.542], [6.109, 6.828, 10.652], [6.416, 6.373, 9.156], [4.412, 10.348, 8.505], [3.906, 3.559, 8.025], [4.159, 0.345, 6.968], [8.727, 9.99, 14.721], [9.361, 7.238, 10.787], [9.396, 4.462, 7.266], [4.361, 0.57, 13.845], [4.842, 0.868, 11.146], [6.806, 7.455, 6.659], [1.114, 6.364, 7.554], [6.284, 1.548, 9.039], [2.072, 2.208, 9.142], [2.573, 7.153, 5.524], [4.028, 4.717, 9.146], [5.128, 5.672, 8.493], [0.136, 3.872, 10.133], [10.15, 8.265, 9.805], [6.64, 1.864, 7.474], [7.368, 5.939, 6.404], [1.625, 5.237, 13.866], [0.105, 0.182, 11.789], [2.956, 3.41, 15.097], [9.295, 8.445, 14.826], [9.496, 8.738, 6.731], [3.752, 9.564, 6.076], [1.523, 3.654, 7.032], [5.329, 1.11, 12.709], [0.554, 2.422, 9.691], [4.621, 4.122, 10.534], [0.493, 5.216, 5.336], [4.768, 8.414, 12.313], [6.892, 3.44, 7.196], [2.894, 3.266, 12.428], [9.544, 8.254, 8.292], [1.056, 6.641, 5.962], [9.718, 7.893, 13.336], [10.147, 9.682, 10.567], [1.131, 10.076, 12.841], [3.296, 7.754, 7.941], [2.926, 1.389, 6.815], [8.011, 1.134, 7.076], [0.622, 1.519, 11.051], [4.431, 3.757, 12.068], [10.473, 7.84, 5.779], [5.292, 7.533, 6.044], [9.605, 1.288, 7.048], [10.063, 10.273, 6.666], [5.432, 0.308, 9.728], [0.107, 3.94, 6.328], [7.954, 8.522, 6.189], [10.096, 2.412, 5.94], [6.042, 8.296, 11.373], [3.313, 9.372, 20.793], [8.28, 0.219, 18.81], [1.875, 4.057, 22.847], [8.594, 0.556, 24.229], [7.039, 9.268, 19.363], [4.593, 7.561, 22.653], [3.348, 0.558, 24.238], [6.009, 2.307, 23.128], [0.212, 7.212, 18.742], [1.87, 9.657, 19.391], [1.441, 2.381, 18.965], [9.845, 4.06, 22.642], [0.511, 2.389, 20.976], [9.844, 0.559, 22.646], [4.644, 2.311, 24.605], [8.463, 9.248, 20.847], [4.594, 0.562, 22.65], [0.761, 5.808, 23.128], [2.908, 1.013, 19.497], [0.097, 8.16, 15.814], [8.447, 5.674, 20.414], [9.843, 7.559, 22.643], [1.874, 7.56, 22.848], [2.742, 7.697, 18.933], [9.892, 2.31, 24.603], [7.452, 9.309, 24.652], [7.451, 5.804, 24.657], [1.96, 7.877, 16.722], [6.009, 9.308, 23.13], [1.265, 2.404, 17.038], [5.658, 4.3, 18.961], [2.201, 2.308, 24.664], [9.614, 7.536, 20.45], [9.447, 0.594, 20.451], [2.811, 3.855, 19.384], [2.202, 9.308, 24.663], [8.185, 7.647, 18.809], [3.346, 7.558, 24.24], [7.123, 0.558, 22.837], [4.594, 4.065, 22.653], [1.874, 0.558, 22.85], [5.805, 9.294, 21.023], [0.761, 2.308, 23.132], [5.35, 2.339, 20.951], [6.841, 5.947, 19.156], [5.726, 5.874, 21.016], [9.893, 9.304, 24.603], [8.598, 7.554, 24.229], [9.646, 4.024, 20.597], [7.45, 2.305, 24.651], [4.59, 0.509, 20.49], [4.294, 7.611, 20.51], [0.76, 9.307, 23.131], [1.741, 5.788, 19.303], [7.124, 4.058, 22.838], [8.102, 7.583, 15.511], [1.945, 5.86, 17.216], [3.229, 5.91, 20.706], [7.12, 7.556, 22.845], [3.346, 4.058, 24.239], [9.892, 5.805, 24.6], [8.597, 4.055, 24.227], [0.488, 5.856, 20.994], [0.249, 4.204, 18.913], [4.643, 5.809, 24.614], [8.491, 2.441, 20.272], [2.2, 5.808, 24.659], [4.474, 4.191, 20.517], [5.629, 7.606, 18.966], [9.774, 4.98, 15.75], [4.645, 9.31, 24.609], [6.006, 5.806, 23.136], [2.033, 9.718, 17.386], [4.329, 5.001, 13.199], [5.626, 8.856, 14.677], [10.155, 3.836, 12.451], [6.792, 0.449, 13.117], [7.62, 5.25, 17.478], [7.11, 2.3, 18.064], [3.139, 8.122, 15.239], [0.51, 9.151, 20.876], [2.162, 0.747, 15.098], [2.255, 7.73, 12.736], [1.183, 4.286, 16.088], [5.625, 0.192, 18.828], [9.268, 6.546, 17.068], [0.387, 0.586, 19.099], [7.39, 4.608, 14.823], [8.351, 5.691, 12.706]]}, "structure_after_r2SCAN": {"cell_angstrom": [10.5, 10.5, 30.0], "elements": "Si Si O O Si O Si O Si Si O O O O O O Si O O Si O O Si O O O O O Si O O O O Si O O Si Si O O Si O Si Si O O Si Si O O O O O O Si O O O O O O O Si O O Si O Si Si O O Si O O O Hf Hf O Hf Hf O Hf Hf O O O O O O Hf O O O O O O O O O Hf Hf O O O Hf Hf O O O Hf O O O O Hf O Hf O O Hf Hf O Hf Hf Hf Hf O O O O O Hf O Hf O O O O O Hf O O O Hf O O Ba Ba O O Ba O O Ba Ba Lu O Lu O Ba O", "tags": "10101111000111100010000110110000000110011110001110101001110001100001000111221222111212212211122122212112111212222121112212112121112222112121112211111111111111111", "positions_angstrom": [[2.626, 4.586, 13.685], [3.743, 7.962, 6.376], [7.218, 8.366, 12.323], [6.683, 7.696, 8.271], [8.517, 7.38, 12.244], [1.234, 7.746, 9.776], [8.098, 0.98, 13.417], [2.752, 5.662, 9.478], [7.82, 4.75, 7.429], [2.595, 2.684, 7.706], [5.491, 1.182, 6.542], [8.377, 2.521, 13.808], [6.15, 9.529, 10.251], [5.237, 2.868, 12.756], [8.81, 0.557, 12.005], [7.615, 5.301, 8.948], [2.109, 6.927, 8.686], [10.08, 1.79, 8.542], [6.071, 6.864, 10.638], [6.416, 6.373, 9.156], [4.412, 10.348, 8.505], [3.906, 3.559, 8.025], [4.159, 0.345, 6.968], [8.608, 10.384, 14.551], [9.293, 7.408, 10.793], [9.396, 4.462, 7.266], [3.997, 0.667, 13.734], [4.715, 0.957, 11.089], [6.806, 7.455, 6.659], [1.114, 6.364, 7.554], [6.284, 1.548, 9.039], [2.072, 2.208, 9.142], [2.573, 7.153, 5.524], [4.028, 4.717, 9.146], [5.128, 5.672, 8.493], [0.22, 4.028, 9.906], [10.174, 8.305, 9.774], [6.64, 1.864, 7.474], [7.368, 5.939, 6.404], [1.363, 5.574, 13.683], [-0.106, 0.318, 11.643], [2.612, 3.791, 15.054], [8.983, 8.8, 14.703], [9.496, 8.738, 6.731], [3.752, 9.564, 6.076], [1.523, 3.654, 7.032], [5.047, 1.221, 12.681], [0.545, 2.521, 9.63], [4.564, 4.141, 10.557], [0.493, 5.216, 5.336], [4.596, 8.45, 12.226], [6.892, 3.44, 7.196], [2.614, 3.52, 12.378], [9.544, 8.254, 8.292], [1.056, 6.641, 5.962], [9.524, 8.126, 13.303], [10.366, 9.769, 10.39], [0.807, 10.391, 12.875], [3.296, 7.754, 7.941], [2.926, 1.389, 6.815], [8.011, 1.134, 7.076], [0.398, 1.742, 11.06], [4.191, 3.9, 12.079], [10.473, 7.84, 5.779], [5.292, 7.533, 6.044], [9.605, 1.288, 7.048], [10.063, 10.273, 6.666], [5.385, 0.356, 9.728], [0.107, 3.94, 6.328], [7.954, 8.522, 6.189], [10.096, 2.412, 5.94], [5.908, 8.341, 11.34], [2.377, 9.957, 20.585], [7.328, 0.842, 18.594], [0.904, 4.669, 22.636], [7.623, 1.168, 24.018], [6.128, 9.861, 19.147], [3.622, 8.174, 22.443], [2.376, 1.17, 24.028], [5.037, 2.919, 22.918], [-0.644, 7.766, 18.629], [0.946, 10.252, 19.184], [0.532, 2.972, 18.769], [8.874, 4.672, 22.432], [-0.462, 2.965, 20.772], [8.873, 1.171, 22.436], [3.672, 2.923, 24.394], [7.521, 9.857, 20.631], [3.622, 1.174, 22.44], [-0.21, 6.42, 22.918], [1.962, 1.601, 19.334], [-0.332, 8.48, 15.768], [7.516, 6.26, 20.179], [8.871, 8.171, 22.433], [0.903, 8.172, 22.638], [1.888, 8.24, 18.796], [8.921, 2.922, 24.392], [6.481, 9.921, 24.442], [6.48, 6.416, 24.447], [1.48, 8.347, 16.654], [5.037, 9.92, 22.92], [0.68, 2.967, 16.839], [4.671, 4.98, 18.707], [1.23, 2.92, 24.453], [8.684, 8.133, 20.247], [8.522, 1.192, 20.215], [1.886, 4.419, 19.29], [1.231, 9.921, 24.452], [7.298, 8.244, 18.577], [2.375, 8.17, 24.03], [6.152, 1.17, 22.626], [3.622, 4.677, 22.442], [0.902, 1.17, 22.64], [4.869, 9.884, 20.805], [-0.21, 2.92, 22.921], [4.425, 2.942, 20.699], [5.952, 6.553, 18.883], [4.831, 6.503, 20.782], [8.922, 9.916, 24.392], [7.626, 8.166, 24.019], [8.703, 4.608, 20.389], [6.479, 2.918, 24.441], [3.641, 1.092, 20.287], [3.4, 8.206, 20.301], [-0.211, 9.919, 22.921], [0.848, 6.338, 19.189], [6.153, 4.67, 22.628], [7.698, 8.019, 15.314], [1.208, 6.344, 17.127], [2.321, 6.504, 20.577], [6.149, 8.168, 22.634], [2.375, 4.67, 24.029], [8.921, 6.417, 24.389], [7.625, 4.667, 24.017], [-0.463, 6.431, 20.821], [-0.666, 4.785, 18.718], [3.672, 6.421, 24.404], [7.537, 3.043, 20.063], [1.229, 6.421, 24.449], [3.567, 4.813, 20.321], [4.722, 8.204, 18.712], [9.234, 5.386, 15.615], [3.674, 9.922, 24.398], [5.035, 6.418, 22.925], [1.331, 10.24, 17.213], [4.115, 5.19, 13.151], [5.287, 9.03, 14.659], [9.964, 4.109, 12.162], [6.488, 0.622, 13.187], [6.828, 5.757, 17.276], [5.996, 2.914, 17.987], [2.753, 8.517, 15.236], [-0.445, 9.776, 20.666], [1.76, 1.156, 15.021], [2.032, 8.148, 12.683], [0.695, 4.798, 15.832], [4.657, 0.755, 18.618], [8.625, 6.893, 16.947], [-0.539, 1.178, 18.842], [7.078, 4.723, 14.526], [8.183, 5.88, 12.616]]}, "run_times": ["melt and quench of 2 cells with the learned potential PET-MAD, 64 runs (161 atoms): 1,954 to 5,116 s each on 4 vCPUs (AMD EPYC, Intel Xeon).", "r²SCAN relaxation, 128 runs (161 atoms): 110 to 1,022 s each on 16 vCPUs (AMD EPYC, Intel Xeon).", "HSE06 single point, 4 runs (161 atoms): 421 to 685 s each on 16 vCPUs (AMD EPYC, Intel Xeon)."]}